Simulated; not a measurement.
{"formula": "Ag2NiPdF6", "space_group": "P-1", "property": "refractive index and optical absorption", "method": {"name": "r²SCAN+U by independent particles, moved to HSE06's gap, without excitons, local fields, phonons or spin–orbit coupling", "program": "dft", "known_error": "We have no test on magnets, and in our tests on 54 other crystals with direct gaps over 1.2 eV, it missed the refractive index measured below the gap by 3% on average."}, "notes": ["The onsets share the error of HSE06's gap. In our tests on 44 magnetic insulators of 3d metals, HSE06 missed the measured gap, mostly an edge of absorption, by 0.7 eV on average, and was usually too wide.", "The remaining notes are on the crystal's structure and ground state.", "In our tests on five chlorides and bromides, the gap in r²SCAN with a U was up to 1.5 eV too narrow. We have tested no fluoride, whose gap may be several eV too narrow.", "r²SCAN+U can choose the wrong magnetic order, or give one to a crystal that really has none."], "caution": "Some of these results are doubtful; see the notes after them.", "structure": {"cell": {"a": 5.947, "b": 6.511, "c": 7.319, "alpha": 85.77, "beta": 83.37, "gamma": 72.38}, "sites": [["Ag", "2i", 0.0125, 0.5504, 0.2374], ["Ag", "2i", 0.4332, 0.0872, 0.246], ["Ni", "1a", 0, 0, 0], ["Ni", "1h", 0.5, 0.5, 0.5], ["Pd", "1b", 0, 0, 0.5], ["Pd", "1e", 0.5, 0.5, 0], ["F", "2i", 0.1166, 0.2407, 0.0397], ["F", "2i", 0.1255, 0.0335, 0.7324], ["F", "2i", 0.2542, 0.3677, 0.4625], ["F", "2i", 0.309, 0.7963, 0.4224], ["F", "2i", 0.3364, 0.8114, 0.042], ["F", "2i", 0.3613, 0.5436, 0.7631]], "relaxed_in": "r²SCAN+U (U = 2.4 eV on Ni)", "starting_structure": "a calculated one from the Alexandria database"}, "values": {"refractive_index_at_long_wavelengths": 1.79, "electronic_permittivity": 3.21, "refractive_index_at_589_nm": 1.84, "refractive_index_at_589_nm_by_polarisation": {"at 44° from b": 1.79, "at 47° from b": 1.86, "at 35° from c": 1.87}, "birefringence_at_long_wavelengths": 0.066, "birefringence_at_589_nm": 0.086, "abbe_number": 18, "onset_of_direct_absorption_at_1_per_μm_eV": 3.12, "onset_above_band_gap_eV": 0.14, "onset_of_direct_absorption_at_10_per_μm_eV": 3.98, "direct_absorption_at_589_nm_per_μm": 0, "efficiency_of_an_ideal_solar_cell_0.5_μm_thick_by_direct_absorption_percent": 3.3}, "ground_state": {"method": "r²SCAN+U", "program": "dft", "energy_above_hull_meV_per_atom": 30, "magnetic_order": "ferromagnetic", "kind_of_order_is_decided_in_this_method": false}, "notes_on_the_results": {"notes": ["Every transition is moved up by 1.68 eV, which makes the least direct gap 2.99 eV, as in HSE06. That is also its band gap.", "The transition across r²SCAN+U's least direct gap, at Γ, is forbidden or nearly so: its Kane energy 2|p|²/m is under 0.01 eV. No transition at that point up to 3.0 eV higher has a mean Kane energy of 1 eV.", "The polarisations' onsets lie close together: their spread, from where one reaches 1 per μm to where all do, is 0.05 eV.", "Up to 10 eV, the mean ε₂, smoothed by 0.1 eV, has peaks of 0.84 at 4.0 eV, 2.0 at 7.3 eV and 2.7 at 8.8 eV.", "Sunlight (AM1.5G) offers 1.9 mA/cm² above the band gap of 2.99 eV, of which a film 500 nm thick on a mirror, with no reflection at its front, absorbs 1.4. With only the radiative loss of a perfect absorber with that gap, a film's efficiency would be 3.3%. That is as uncertain as the absorption near the edge.", "The shift exceeds the gap that it corrects, so the strength of the absorption near the edge is uncertain. Where that absorption is strong, the index is uncertain too, even at long wavelengths. In a magnet one shift for all transitions is crude, and those within an ion's own shell, which colour many such crystals, are missing.", "The remaining notes are on the crystal's structure and ground state.", "The magnetic order is undecided, since the lowest states are too close to rank with confidence."]}, "run_times": {"this_property": ["HSE06 single point with band energies (20 atoms, 36 k-points, bands at 8 k-points, spin-polarised): 98 s on 16 vCPUs (AMD EPYC).", "r²SCAN+U single point with independent-particle optics (20 atoms, 160 k-points, 197 bands, k·p interpolation between the k-points, spin-polarised): 2.2 min on 16 vCPUs (AMD EPYC).", "r²SCAN+U single point with independent-particle optics (20 atoms, 160 k-points, 1 k-point for the optics, 46 empty bands, spin-polarised): 77 s on 16 vCPUs (AMD EPYC).", "Together these used 83 vCPU-minutes."]}}